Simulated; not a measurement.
{"formula": "Sr3CoON2", "space_group": "P4/mmm", "property": "phonon spectrum", "method": {"name": "harmonic phonons by finite displacements in r²SCAN", "program": "The DFT code for the forces and phonopy 4.13 for the interpolation, with our own scripts for the force constants and sums", "known_error": "In our tests of r²SCAN on magnetic insulators, mostly with a U, the highest optical frequency at Γ, without any longitudinal shift, was typically 1% from the measured one and at worst 35% (17 crystals), and the entropy, which lacks the spins' part, up to 22% too low (4)."}, "notes": ["The force constants are from frozen waves at 8 distinct wavevectors, on a superlattice that is at least 7 Å across.", "Its magnetic state has less symmetry than its space group, as has any distortion that comes with it, which can split modes, and where it makes two kinds of one named point, the softer is listed.", "The LO–TO splitting is from Born charges and ε∞ found by perturbation theory with PBEsol+U, on the crystal as relaxed in PBEsol+U, with a U of 3.32 eV on Co, so the longitudinal modes and the highest frequency are less sure than the rest.", "The optical frequencies at Γ are without the shift of the longitudinal modes.", "On a superlattice under 10 Å across the displacements may be off by 5% or more, since it has few of the long waves on which they rest.", "The sums over the modes are given whether or not the crystal survives to each temperature, and leave out anharmonicity, thermal expansion and the spins' part.", "An instability between the calculated wavevectors could be missed, as could a weak one to a uniform strain.", "The Debye temperature is that of a Debye spectrum with the same mean frequency, and can lie far from the usual one, which rests on the sound waves.", "The dispersion's lines are in the reciprocal axes of the conventional cell, and run from Γ up to the wave that doubles the primitive cell. A point with * is interpolated, which is least sure for the lowest branches, and can make a real mode imaginary. At ζ = 0 the longitudinal modes have their shift for that direction. On a superlattice under 10 Å across, a low mode with * can be off by half or more, as one was in our test of HfVGe. The moments make some equivalent directions unlike. Each line is only one of those, and its indices don't say which.", "The remaining notes are on the crystal's structure and ground state.", "r²SCAN can choose the wrong magnetic order, or give one to a crystal that really has none."], "caution": "The crystal's structure or ground state is in some doubt; see the notes after the results.", "values": {"has_imaginary_modes": false, "highest_frequency_cm-1": 798, "optical_frequencies_at_gamma_cm-1": [94, 94, 99, 99, 160, 166, 167, 171, 177, 177, 186, 248, 251, 275, 287, 344, 737, 742], "highest_longitudinal_frequency_at_gamma_cm-1": 788, "frequencies_at_zone_boundary_cm-1": {"Z": [47, 48, 60, 60, 108, 109, 113, 113, 169, 171, 174, 175, 182, 224, 246, 248, 276, 287, 431, 738, 798], "X": [84, 100, 116, 117, 118, 119, 138, 142, 154, 173, 195, 200, 217, 273, 302, 303, 336, 383, 401, 699, 707], "R": [84, 100, 104, 114, 119, 119, 137, 154, 161, 184, 192, 199, 217, 270, 302, 308, 331, 381, 400, 691, 725], "M": [95, 99, 112, 120, 130, 132, 153, 156, 161, 162, 172, 174, 243, 243, 297, 300, 319, 319, 327, 695, 699], "A": [103, 110, 120, 120, 132, 133, 139, 158, 159, 167, 176, 178, 242, 242, 306, 308, 311, 311, 329, 683, 717]}, "dispersion_cm-1": {"(ζ, 0, 0)": {"ζ = 0": [0, 0, 0, 94, 95, 99, 104, 160, 166, 167, 171, 177, 186, 222, 248, 251, 287, 344, 368, 737, 742], "ζ = 1/8*": [34, 36, 57, 99, 100, 106, 109, 161, 168, 170, 174, 182, 182, 238, 254, 260, 289, 351, 371, 731, 736], "ζ = 1/4*": [65, 67, 103, 103, 107, 112, 118, 164, 168, 171, 174, 184, 197, 261, 280, 281, 294, 370, 377, 718, 722], "ζ = 3/8*": [81, 97, 104, 111, 114, 122, 134, 152, 158, 171, 189, 195, 211, 269, 297, 300, 320, 382, 392, 705, 711], "ζ = 1/2": [84, 100, 116, 117, 118, 119, 138, 142, 154, 173, 195, 200, 217, 273, 302, 303, 336, 383, 401, 699, 707]}, "(ζ, ζ, 0)": {"ζ = 0": [0, 0, 0, 94, 95, 99, 105, 160, 166, 167, 171, 177, 186, 224, 248, 251, 281, 344, 371, 737, 742], "ζ = 1/8*": [47, 51, 76, 103, 106, 111, 112, 161, 167, 171, 175, 178, 202, 240, 259, 268, 292, 354, 370, 727, 731], "ζ = 1/4*": [83, 85, 99, 118, 129, 135, 137, 151, 155, 173, 174, 179, 239, 262, 277, 296, 311, 359, 362, 709, 712], "ζ = 3/8*": [95, 107, 112, 118, 126, 133, 142, 155, 164, 170, 173, 174, 247, 254, 291, 302, 319, 334, 344, 698, 702], "ζ = 1/2": [95, 99, 112, 120, 130, 132, 153, 156, 161, 162, 172, 174, 243, 243, 297, 300, 319, 319, 327, 695, 699]}, "(0, 0, ζ)": {"ζ = 0": [0, 0, 0, 94, 95, 99, 99, 166, 167, 171, 173, 177, 177, 207, 248, 251, 275, 287, 428, 742, 788], "ζ = 1/8*": [13, 13, 30, 88, 88, 104, 104, 162, 166, 168, 177, 177, 177, 210, 248, 250, 275, 287, 428, 741, 790], "ζ = 1/4*": [27, 27, 58, 78, 78, 109, 109, 148, 167, 169, 176, 177, 179, 216, 247, 249, 275, 287, 430, 740, 793], "ζ = 3/8*": [39, 39, 67, 67, 85, 112, 112, 129, 168, 170, 175, 176, 181, 222, 246, 248, 275, 287, 431, 739, 797], "ζ = 1/2": [47, 48, 60, 60, 108, 109, 113, 113, 169, 171, 174, 175, 182, 224, 246, 248, 276, 287, 431, 738, 798]}}, "density_of_states": {"bin_width_cm-1": 40, "percent_of_modes": [0, 3, 19, 18, 18, 4, 7, 12, 4, 5, 1, 0, 0, 0, 0, 0, 0, 6, 3, 0]}, "mean_frequency_cm-1": 245, "mean_frequency_by_element_cm-1": {"Sr": 136, "Co": 204, "O": 273, "N": 413}, "debye_temperature_of_the_mean_frequency_K": 469, "widest_gap_cm-1": 252, "branch_groups": [{"branches": 19, "range_cm-1": [0, 431], "kinetic_energy_percent": {"Sr": 47, "N": 23, "O": 16, "Co": 14}}, {"branches": 2, "range_cm-1": [683, 798], "kinetic_energy_percent": {"N": 85, "Co": 15}}], "zero_point_energy_meV_per_atom": 45.5, "vibrational_free_energy_meV_per_atom": {"50 K": 45, "100 K": 43, "200 K": 28, "298 K": 4, "600 K": -111, "1000 K": -320}, "vibrational_entropy_J_per_K_mol_atoms": {"50 K": 2.1, "100 K": 8.3, "200 K": 19.5, "298 K": 27.7, "600 K": 43.8, "1000 K": 56.2}, "isochoric_heat_capacity_J_per_K_mol_atoms": {"50 K": 5.3, "100 K": 12.7, "200 K": 19.2, "298 K": 21.7, "600 K": 23.9, "1000 K": 24.6}, "isochoric_specific_heat_at_298_K_J_per_g_K": 0.415, "mean_on_site_force_constant_N_per_m": {"Sr": 107, "Co": 251, "O": 76, "N": 173}, "rms_displacement_along_one_axis_at_298_K_Å": {"Sr": 0.081, "Co": 0.085, "O": 0.098, "N": 0.088}, "rms_displacement_along_one_axis_at_0_K_Å": {"Sr": 0.04, "Co": 0.044, "O": 0.065, "N": 0.061}, "rms_displacement_by_axis_at_298_K_Å": {"Sr": {"c": 0.079, "perpendicular to c": 0.083}, "Co": {"c": 0.073, "perpendicular to c": 0.09}, "O": {"c": 0.085, "perpendicular to c": 0.104}, "N": {"c": 0.079, "perpendicular to c": 0.092}}}, "structure": {"cell": {"a": 3.778, "c": 8.894}, "sites": [["Sr", "1a", 0, 0, 0], ["Sr", "2h", 0.5, 0.5, 0.2824], ["Co", "1b", 0, 0, 0.5], ["O", "1c", 0.5, 0.5, 0], ["N", "2g", 0, 0, 0.3006]], "relaxed_in": "r²SCAN", "starting_structure": "a calculated one, made by putting other elements into a structure from the Materials Project or the Crystallography Open Database and relaxing it with the learned potential PET-OMat"}, "ground_state": {"method": "r²SCAN", "program": "dft", "energy_above_hull_meV_per_atom": 8, "magnetic_order": "antiferromagnetic"}, "notes_on_the_results": {"notes": ["The zone's boundary is listed only where a wave doubles the cell. The softest mode there has 88% of its kinetic energy on Sr, and moves the atoms mostly perpendicular to c. Sr moves furthest.", "The forces are those of its calculated antiferromagnetic order at 0 K.", "The remaining notes are on the crystal's structure and ground state.", "Without a U, the gap in r²SCAN of a compound with moments on an open d shell can be several times too narrow."]}, "run_times": {"this_property": ["r²SCAN single point, 40 runs (spin-polarised): from 17 s (14 atoms, 240 k-points) to 1.7 min (28 atoms, 120 k-points) on 16 vCPUs (AMD EPYC), summing to 43 min.", "PBEsol+U single point, 5 runs (14 atoms, spin-polarised): from 6 s (24 k-points, light settings) to 18 s (150 k-points) on 4 vCPUs (AMD EPYC), summing to 56 s.", "PBEsol+U search for the lowest filling of the orbitals, 2 runs (14 atoms, 12 k-points, spin-polarised, light settings): 5 to 8 s each on 4 vCPUs (AMD EPYC).", "PBEsol+U relaxation (14 atoms, 40 k-points, spin-polarised, 6 steps): 19 s on 4 vCPUs (AMD EPYC).", "PBEsol+U single point with band energies, 2 runs (14 atoms, 150 k-points, spin-polarised): 11 s (bands at 25 k-points) and 16 s (bands at 66 k-points) on 16 vCPUs (AMD EPYC).", "PBEsol+U DFPT permittivity and Born charges with their ground state (14 atoms, 112 k-points, further k-points of its own for the field's response, spin-polarised): 74 s on 16 vCPUs (AMD EPYC).", "phonopy, phonon spectrum and thermal properties from given force constants (7 atoms): 2 s on 4 vCPUs (Intel Xeon).", "phonopy, phonon density of states from given force constants (7 atoms): 1 s on 4 vCPUs (Intel Xeon).", "phonopy, phonon dispersion from given force constants (7 atoms): 1 s on 4 vCPUs (Intel Xeon).", "Together these used 12 vCPU-hours."]}}